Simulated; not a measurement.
{"material": "amorphous Ge₃₀Sb₈Se₃₅Te₂₇", "nominal_atomic_percent": {"Ge": 30.0, "Sb": 8.0, "Se": 35.0, "Te": 27.0}, "how_its_cells_were_made": "A learned potential (a NEP) cooled 6 melts of about 100 atoms (starting temperature 1200 K) at 0.7 K/ps, under 0.3 GPa, and another, PET-MAD, annealed them. VASP, in r²SCAN+rVV10 without spin, then relaxed each glass's atoms and volume at 0 K. The melts were cooled under a load, which was chosen to bring six trial glasses near their measured densities. So fast a quench leaves more disorder than a real glass has, and the composition may really crystallise or unmix.", "cells": 6, "density": {"method": "The volume that VASP's r²SCAN+rVV10 gave after the learned potential's quench.", "known_error": "It was about 4% under the measured density in 32 chalcogenide glasses and films.", "g_per_cm3": 4.95}, "thermal_conductivity": {"method": "Calculated by the harmonic theory of Allen and Feldman, in r²SCAN+rVV10 without spin, by our plane-wave PAW DFT code. That relaxed each cell's atoms again at its volume, to 0.003 eV/Å, and found its force constants by perturbation theory, at 300 eV and Γ. They were interpolated to 4×4×4 wavevectors, with the long-ranged forces of the Born charges. Those forces are left out in cell 5, where the filled and empty levels at that k-point, which may be a defect's, lie within 0.5 eV, and the levels there are smeared by 0.05 eV. A mode's diffusivity sums its couplings to the others by the heat flux, and we gave that sum's delta function a Gaussian's standard deviation of 0.34 to 0.35 meV, which is four spacings of the lower half of the modes. The modes have Bose–Einstein statistics, and the structure is frozen at every temperature. Anharmonicity, the long free paths of sound waves, any electrons' heat and a film's interfaces are left out.", "known_error": "It usually reads low, and it failed its check on changes. For about 35 chalcogenide glasses and films at room temperature, it gave a median of about 0.75 of the measured value, and 0.6 to 1.15 for eight in ten. Most bulk selenides read about 0.7, as did Ge₂Sb₂Te₅, the best-measured film, while one laboratory's films and two Te-rich glasses mostly read high. It followed the changes among bulk Ge–Ga–Se glasses, but among like tellurides it did worse than assuming none. Other temperatures are unchecked, and many such glasses soften or crystallise below 600 K.", "numerical_tests": "In tests on about ten chalcogenide cells, another k-point moved the value at 300 K by up to 4%, and the recommended 500 eV by about 1% at most. Leaving out the Born charges' forces lowered it by 2 to 6%. VASP's force constants, with our own sum, gave 7% more in one cell. Twice the atoms moved GeSe₂'s by −1 ± 3%.", "at_300_k_w_per_m_k": 0.138, "its_standard_error_over_the_cells": 0.003, "by_cell_at_300_k_w_per_m_k": {"1": 0.127, "2": 0.142, "3": 0.14, "4": 0.138, "5": 0.144, "6": 0.136}, "thermal_diffusivity_at_300_k_mm2_per_s": 0.109, "by_temperature_w_per_m_k": {"100 K": 0.127, "150 K": 0.133, "200 K": 0.136, "250 K": 0.137, "300 K": 0.138, "400 K": 0.138, "500 K": 0.139, "600 K": 0.139}}, "minimum_thermal_conductivity": {"method": "Cahill and Pohl's formula, for comparison, with the speeds of sound from Voigt's averages of VASP's r²SCAN+rVV10 elastic constants. For those a learned potential proposed how the ions follow a strain.", "known_error": "It reads high. For about 35 chalcogenides, the value at 300 K was a median 1.3 times the measured one, and 1.1 to 2.1 for eight in ten. Such cells' Young's moduli average about 14% under the measured ones, so the speeds are probably a little low.", "longitudinal_and_transverse_speeds_km_per_s": [2.3, 1.25], "at_300_k_w_per_m_k": 0.26, "at_high_temperature_w_per_m_k": 0.27}, "thermodynamics": {"method": "Our harmonic sums over the same r²SCAN+rVV10 modes of our DFT code, at constant volume.", "known_error": "They weren't checked against measurements. They leave out anharmonicity, expansion, the glass transition and the configurational entropy.", "heat_capacity_j_per_g_k": {"100 K": 0.197, "150 K": 0.228, "200 K": 0.243, "250 K": 0.251, "300 K": 0.255, "400 K": 0.26, "500 K": 0.262, "600 K": 0.264}, "vibrational_entropy_at_300_k_j_per_k_and_mole_of_atoms": 43.8, "zero_point_energy_mev_per_atom": 23.8}, "vibrations": {"method": "Our sums over the same harmonic r²SCAN+rVV10 modes and Allen–Feldman diffusivities of our DFT code, with the cells pooled. A participation ratio is 1 where all atoms share a mode's energy equally.", "known_error": "They weren't checked against measurements. In four cells of various glasses, VASP's wavenumbers agreed within about 5 cm⁻¹ (root mean square). So small a cell describes the lowest band poorly, and overstates a localised mode's participation ratio.", "columns": ["per cent of the modes", "their mean diffusivity in mm²/s", "per cent of the conductivity at 300 K", "their mean participation ratio at Γ", "per cent of the infrared intensity at Γ, by the Born charges of cells 1, 2, 3, 4 and 6"], "by_wavenumber_per_cm": {"0 to 20": [2.9, 0.443, 12.2, 0.36, 0.3], "20 to 40": [9.5, 0.28, 25.4, 0.44, 2.0], "40 to 60": [12.4, 0.193, 22.8, 0.45, 3.5], "60 to 80": [12.8, 0.145, 17.6, 0.45, 4.3], "80 to 100": [10.6, 0.093, 9.4, 0.41, 5.7], "100 to 120": [6.8, 0.062, 4.0, 0.27, 6.1], "120 to 140": [5.0, 0.037, 1.7, 0.17, 6.8], "140 to 160": [5.9, 0.03, 1.6, 0.15, 7.3], "160 to 180": [6.1, 0.023, 1.3, 0.14, 8.3], "180 to 200": [5.3, 0.021, 1.0, 0.11, 9.0], "200 to 220": [5.3, 0.022, 1.0, 0.11, 9.8], "220 to 240": [4.2, 0.014, 0.5, 0.08, 8.8], "240 to 260": [4.4, 0.019, 0.7, 0.09, 11.7], "260 to 280": [4.0, 0.014, 0.4, 0.07, 8.0], "280 to 300": [3.8, 0.011, 0.3, 0.07, 6.9], "300 to 320": [1.0, 0.006, 0.0, 0.05, 1.6]}}, "dielectric_response": {"method": "Perturbation theory in r²SCAN+rVV10 by our DFT code, on one shifted k-point, with the ions' part from the harmonic modes at Γ. One soft mode can dominate that part in a cell, so these are medians over cells 1, 2, 3, 4 and 6.", "known_error": "These weren't checked against measurements, and defect levels in a quenched cell's gap can inflate them. In 99 chalcogenide cells the electronic constant was a median 6% above that of a method in VASP, and the static one 9%. In cells 1, 2, 3, 4 and 6, the program warned that the k-points may be too few for this response.", "electronic_dielectric_constant": 10.6, "static_dielectric_constant": 20.2, "mean_born_charges_e": {"Ge": 2.28, "Sb": 2.93, "Se": -1.69, "Te": -1.11}}, "run_times": ["r²SCAN+rVV10 relaxation, perturbation theory with a field and Allen–Feldman sums in our DFT code, 5 runs (100 atoms): 1,129 to 1,626 s each on 16 vCPUs (AMD EPYC).", "r²SCAN+rVV10 relaxation, perturbation theory and Allen–Feldman sums in our DFT code (100 atoms): 1,184 s on 16 vCPUs (AMD EPYC)."]}